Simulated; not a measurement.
{"formula": "LaFeSi2", "space_group": "Cmcm", "property": "altermagnetism and spin splitting", "method": {"name": "r²SCAN", "program": "dft", "known_error": "Its classing of a given order agreed with a second analysis for all 137 antiferromagnets in our tests, so it is as sure as the calculated order and structure."}, "notes": ["In the calculated order, spins are opposed in half of the Fe–Fe pairs at 2.94 Å and in all at 4.09 Å. The real crystal's pattern can be another.", "The remaining notes are on the crystal's structure and ground state.", "r²SCAN puts the magnetic metals Cr, Fe and Co too low in energy beside many of their compounds, so one that has been made can seem unstable, most of all where that element is among its competing phases.", "r²SCAN can give a metal moments that are too large, or that the real one lacks, and can choose the wrong order."], "caution": "The crystal's structure or ground state is in some doubt; see the notes after the results.", "structure": {"cell": {"a": 4.224, "b": 17.221, "c": 4.092}, "sites": [["La", "4c", 0, 0.1051, 0.25], ["Fe", "4c", 0, 0.7498, 0.25], ["Si", "4c", 0, 0.3158, 0.25], ["Si", "4c", 0, 0.4632, 0.25]], "relaxed_in": "r²SCAN", "starting_structure": "a calculated one from the Materials Project"}, "values": {"is_altermagnet": false, "largest_spin_moment_within_a_sphere_μB": 2.28}, "ground_state": {"method": "r²SCAN", "program": "dft", "energy_above_hull_meV_per_atom": 3, "magnetic_order": "antiferromagnetic"}, "notes_on_the_results": {"notes": ["It isn't an altermagnet, since a translation takes one spin's atoms to the other's, which makes the two spins' bands the same at every k-point. None of the orders that were searched is one.", "The remaining notes are on the crystal's structure and ground state.", "An estimate puts this formula's other structure higher. It rests on a stored DFT result in the DFT code's r²SCAN.", "In its magnetic order, a distortion strains the crystal by up to 0.8%, which is averaged out in the structure that is given."]}}